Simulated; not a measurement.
{"formula": "Sr2LaRuO6", "space_group": "C2/m", "property": "relaxed structure and formation energy", "method": {"name": "r²SCAN", "program": "dft", "known_error": "On oxides and halides in our tests, it missed measured formation enthalpies by 0.07 eV per atom and volumes by 1% on average. Its competing phases and elements may have used any of our builds. Put on one zero, their energies agreed within 0.13 meV per atom in nine of ten, but about one magnetic run in fifty ended in another state."}, "notes": ["A learned potential took the relaxation's first steps, and DFT finished it. No distortion of lower symmetry was looked for, except any that an order of spins or orbitals brings, so the crystal may be unstable against one.", "The hull is built from a list of measured and predicted phases of these elements, in the same method. Most of those were relaxed by a learned potential and then loosely by DFT, which in a few left the potential's cell as it was.", "In our tests the cohesive energies of 22 transition metals missed by 0.4 eV per atom on average, and a compound carries its elements' errors in proportion.", "A label such as O1 counts that element's sites, in the structure's order.", "Through its 9 O, Sr shares faces with 1 Sr, 1 La and 2 Ru, edges with 4 Sr, 3 La and 1 Ru, and corners with 6 Sr and 1 Ru. Through its 6 O, La shares faces with 2 Sr, edges with 6 Sr, and corners with 6 Ru. Through its 6 O, Ru shares faces with 4 Sr, edges with 2 Sr, and corners with 2 Sr and 6 La.", "Its gap is called direct or indirect in the zone of the magnetic cell, which is twice as large as the crystal's primitive cell and folds its bands.", "The calculation leaves out spin–orbit coupling, which is strong on Ru, and can change or remove the moments, and with them the order and any gap.", "r²SCAN can choose the wrong magnetic order, or give one to a crystal that really has none."], "caution": "Some of these results are doubtful; see the notes after them.", "values": {"formation_energy_eV_per_atom": -2.624, "energy_above_hull_meV_per_atom": 36, "cohesive_energy_eV_per_atom": 5.71, "band_gap_eV": 1.24, "gap_is_direct": false, "least_direct_gap_eV": 1.38, "density_g_per_cm3": 5.76, "volume_Å3_per_atom": 14.74, "magnetic_order": "antiferromagnetic", "kind_of_order_is_decided_in_this_method": true, "net_moment_μB_per_formula_unit": 0.0, "dimensions_of_bonding": 3, "is_polar": false, "nearest_neighbours_Å": {"Ru–O": 1.96, "La–O": 2.35, "Sr–O": 2.55}, "neighbours": {"Sr": "9 O (5 at 2.55 to 2.61 and 4 at 3.03 to 3.25 Å) [3 more O at 3.47 to 3.51 Å]", "La": "6 O (4 at 2.35 and 2 at 2.38 Å) [LaO₆ octahedron, angles 84 to 96°]", "Ru": "6 O (4 at 1.96 and 2 at 1.97 Å) [RuO₆ octahedron]", "O1": "1 Ru at 1.97 Å, 1 La at 2.38 Å and 3 Sr (1 at 2.55 and 2 at 3.03 Å)", "O2": "1 Ru at 1.96 Å, 1 La at 2.35 Å and 3 Sr (1 at 2.56, 1 at 2.61 and 1 at 3.25 Å)"}, "shortest_distances_of_other_pairs_Å": {"Sr–Ru": 3.52, "Sr–La": 3.6}, "lowest_mixture_of_other_formulas": [{"formula": "Sr4Ru2O9", "space_group": "P321", "share_of_atoms": 0.75, "formation_energy_eV_per_atom": -2.319, "structure_is_from": "the Materials Project"}, {"formula": "La2O3", "space_group": "P-3m1", "share_of_atoms": 0.25, "formation_energy_eV_per_atom": -3.683, "structure_is_from": "the Materials Project"}], "energy_above_that_mixture_meV_per_atom": 36}, "structure": {"cell": {"a": 10.075, "b": 5.885, "c": 5.99, "beta": 123.88}, "sites": [["Sr", "4i", 0.2434, 0, 0.7245], ["La", "2a", 0, 0, 0], ["Ru", "2d", 0, 0.5, 0.5], ["O", "4i", 0.2786, 0, 0.1803], ["O", "8j", 0.0572, 0.2672, 0.3345]], "relaxed_in": "r²SCAN", "before_relaxation": {"source": "a guess, made by putting other elements into a structure that a learned potential had relaxed, and scaling its cell", "space_group": "C2/m", "cell": {"a": 10.142, "b": 5.901, "c": 5.979, "beta": 124.74}, "sites": [["Sr", "4i", 0.2459, 0, 0.7308], ["La", "2a", 0, 0, 0], ["Ru", "2d", 0, 0.5, 0.5], ["O", "4i", 0.2728, 0, 0.1827], ["O", "8j", 0.0507, 0.2653, 0.3232]]}}, "notes_on_the_results": {"notes": ["The formation energy is relative to fcc Sr (ferromagnetic in r²SCAN, unlike the real metal; the moments lower that metal by about 8 meV per Sr atom), double hcp La, hcp Ru and O₂ molecules.", "Another structure of this formula, one built by analogy with a form of Sr₂GdRuO₆, in space group P2_1/c, lies 11 meV per atom below the crystal. That structure has a formation energy of −2.635 eV per atom and 14.7 Å³ per atom, and is listed with 20 atoms in its primitive cell. On its own mesh of k-points, that structure's gap is 1.3 eV in r²SCAN (a full calculation may find another magnetic order, and a gap that differs by about 1 eV).", "Without a U, the gap in r²SCAN of a compound with moments on an open d shell can be several times too narrow."]}, "run_times": {"relaxation_and_ground_state": ["The learned potential PET-MAD, first guess at the structure, which DFT may not use (10 atoms): 13 s on 4 vCPUs (AMD EPYC).", "r²SCAN single point, 7 runs: from 7 s (10 atoms, 4×4×4 k-mesh, light settings) to 16 s (20 atoms, 32 k-points, spin-polarised, light settings) on 4 vCPUs (AMD EPYC), summing to 80 s.", "r²SCAN single point, 5 runs (spin-polarised): from 8 s (20 atoms, 32 k-points, light settings) to 20 s (20 atoms, 140 k-points) on 16 vCPUs (AMD EPYC), summing to 56 s.", "r²SCAN relaxation (10 atoms, 5×5×5 k-mesh, spin-polarised, 5 steps): 12 s on 16 vCPUs (AMD EPYC).", "r²SCAN single point with band energies, 2 runs (20 atoms, 140 k-points, spin-polarised): 28 s (bands at 52 k-points) and 38 s (bands at 131 k-points) on 16 vCPUs (AMD EPYC).", "Together these used 42 vCPU-minutes."]}}